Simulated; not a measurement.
{"property": "formation energy and charge levels of a defect in a 2D semiconductor or insulator", "host": "monolayer ZrNCl (β)", "formula": "ZrNCl", "defect": "an adatom of O", "symbol": "O_ad", "series": ["Adatoms on monolayer ZrNCl, with what is put in changing", "Monolayers with O as an adatom, with the host changing"], "method": "Plane-wave PAW DFT in our DFT code, on a free-standing monolayer that repeats only in its plane, with no symmetry and no vibrations. r²SCAN+rVV10 made 94 rough relaxations in a cell of 72 sites at one k-point, from different sites, remade bonds, random moves and net spins, and from the lowest neutral shapes among 120 relaxations in the learned potential PET-MAD and in another. r²SCAN+rVV10 relaxed the lowest few at each charge in the main cell of 162 sites at Γ, and HSE06, which has no dispersion here, relaxed the lowest few of those, and each charge's shape at the next. r²SCAN+rVV10 also tried HSE06's lowest. rev-vdW-DF2 relaxed only r²SCAN+rVV10's lowest, or failing that HSE06's. Each of these three functionals has its own lattice, which is held. Forces were brought under 0.025 eV/Å. The charges from −2 to +2 were tried. The screened hybrid is a single point on HSE06's structure. It is r²SCAN with a share of exact exchange that follows the sheet's calculated screening, from 16% at short range to 100% at long range. Spin–orbit coupling is only in the values that name it, which are single points with any moment along the normal. Each listed charge's lowest state in the main cell was tested by our DFT code's search for lower electronic states. A charged cell is corrected to a lone defect by our own form of the dielectric-slab correction (after Komsa and others, Phys. Rev. X 4, 031044), with r²SCAN+rVV10's static polarisabilities and the far atoms' potentials.", "lab_check_and_known_error": "This kind missed its lab check for levels, sites and ionisation energies, and passed it for the type of doping. The levels were measured by tunnelling in Mo and W dichalcogenides on substrates, while these sheets are free, and are themselves uncertain by 0.1 to 0.35 eV. With spin–orbit shifts added, HSE06's one-electron levels missed 21 measured depths by 0.30 eV on average (14% of the gap, against a mark of 10%), mostly by being shallower, and ordered 87% of clearly different pairs rightly. Its charge transition levels missed 12 by 0.29 eV (15%), the screened hybrid's by 0.27 (14%), and both ordered only 55% rightly. HSE06 had the measured type of doping in 24 of 26 cases, and the site, shape or spin in 10 of 14, some of them measured on thicker crystals, and two hosts' ionisation energies missed by 3% on average. Before doubtful measurements were set aside those were 25 of 29, 10 of 15 and, for three hosts, 6%. No formation energy was checked against a measurement. In r²SCAN+rVV10, and mostly in Mo and W dichalcogenides, a cell about twice as large moved formation energies and levels by 0.02 eV on average (under 1% of the mean energy or gap), though a shallow carrier's can move by 0.2. In that functional VASP repeated 49 formation energies to 0.02 eV on average (0.7% of their mean size), and 99 levels to under 0.01 eV (0.3% of the gap). In 59 cases from across this kind, a search with three times the starts found an HSE06 state that was over 0.1 eV lower (4% of a typical gap) at 10 of 195 charges, by up to 0.85 eV, though at none in a Mo or W dichalcogenide.", "definitions": "A defect counts as named while its guests stay near their sites and no other atom leaves its own by most of a bond. Other defects of the same atoms, such as swaps, weren't searched in full. Charge transition levels are thermodynamic, between the lowest shapes and spins found at each charge, and include the weakly screened energy of charging a sheet in vacuum. Of the band gaps, only the screened hybrid's and G₀W₀'s have that energy too, so a level just beyond another method's edge (a negative depth) can be inside a free sheet's gap. The screened hybrid's depths can be a few tenths of an eV too large, as its gap is mostly wider than G₀W₀'s and lacks spin–orbit coupling. A substrate or a dielectric would narrow the gap, and make donors and acceptors shallower. A carrier spreads over the cell if its mean weight on the outer half of the atoms is over 60% of that on all. A charge that is only such a carrier isn't counted, and a method that doesn't hold a charge has no value for its levels. A defect that is positive at mid-gap acts as a donor, and one that is negative as an acceptor, while a neutral one may still be a deep trap. There two charges are given where a level lies within 0.1 eV, and a neutral defect's spread carrier counts as given up. The screening length is 2π times the in-plane polarisability. One-electron levels are Kohn–Sham eigenvalues above that method's valence band, aligned by the far atoms with no charge correction. They're among the ten bands on either side of the last filled one, less those that spread over the cell. Without spin or spin–orbit coupling each holds two electrons. HSE06's solid reservoirs have r²SCAN+rVV10's cells, which are scaled to its own minimum unless they hold layers, chains or molecules. In a limit that is rich in one of the host's elements, the monolayer sets the other's, and no further compound is considered. A method in which the monolayer is unstable against its elements has no such limits. Heights count from the bent sheet, and nearest atoms are in Å from the defect's middle, with z along the normal. Moments are Hirshfeld's. A small v is a vacancy.", "notes": ["In HSE06 and r²SCAN+rVV10 neutral O_ad is metastable, since the same atoms are lower as another defect, which is described at the end. No barrier between them was calculated, and no other neutral value is of that form.", "At the charge +2, r²SCAN+rVV10 didn't hold a further hole at the defect.", "At the charge +1, HSE06 didn't hold a further hole at the defect.", "In HSE06 the charge -2 is stable over less than 0.15 eV, which is within the method's error."], "host_values": {"lattice_constants_Å": {"HSE06": [3.604], "r²SCAN+rVV10": [3.604], "rev-vdW-DF2": [3.609]}, "bonds_in_HSE06_Å": {"Zr–N": [2.13, 2.15], "Zr–Cl": [2.75]}, "band_gap_eV": {"HSE06": 2.89, "screened hybrid": 3.88, "r²SCAN+rVV10": 2.19, "rev-vdW-DF2": 1.91, "r²SCAN+rVV10 with spin–orbit coupling": 2.19, "G₀W₀ from r²SCAN, on HSE06's structure": 3.54}, "valence_band_from_the_vacuum_eV": {"HSE06": -7.43, "screened hybrid": -7.97, "r²SCAN+rVV10": -6.95, "rev-vdW-DF2": -6.88, "r²SCAN+rVV10 with spin–orbit coupling": -6.95}, "static_screening_length_in_r²SCAN+rVV10_Å": 63.2, "carriers_trapped_by_the_perfect_sheet": {"about": "In the same cells and methods, the sheet with no defect was searched for a pair of holes or of electrons that traps itself, from joined atoms and broken bonds, and in HSE06 for a single carrier, from a few distortions. A positive depth means that they are lower trapped than in the band, and a negative one that the state is metastable. No barrier to trapping was calculated, and none of this was checked against a measurement.", "states": [{"carriers": "two holes", "structure_in_HSE06": "Of the host's atoms, these have drawn together: N–N from 2.69 to 1.55 Å.", "transition": "(+2/0)", "above_the_valence_band_eV": {"HSE06": -0.13, "screened hybrid": 0.3, "r²SCAN+rVV10": -0.67}}]}, "formation_energy_eV_per_formula_unit": {"HSE06": -5.98, "r²SCAN+rVV10": -6.49, "rev-vdW-DF2": -5.94}}, "formation_energy_when_neutral_eV": {"caution": "Some of these results are doubtful; see the notes after them.", "from O₂ gas": {"HSE06": 1.53, "r²SCAN+rVV10": 1.37, "rev-vdW-DF2": 1.21}, "notes_on_the_results": {"caution": ["At the charge 0 the same atoms were 1.9 eV lower as another defect, in HSE06, which isn't counted."]}}, "energy_released_as_the_free_neutral_atom_joins_the_sheet_eV": {"HSE06": 1.19, "r²SCAN+rVV10": 1.46, "rev-vdW-DF2": 1.88}, "charge_with_the_Fermi_level_at_mid_gap": {"HSE06": "0", "screened hybrid": "0", "r²SCAN+rVV10": "0", "rev-vdW-DF2": "0"}, "charges_stable_within_the_gap": {"HSE06": [0, -2], "screened hybrid": [0, -1, -2]}, "charge_transition_levels": [{"transition": "(0/-1)", "caution": "Some of these results are doubtful; see the notes after them.", "from_the_vacuum_eV": {"HSE06": -4.6, "screened hybrid": -4.79, "r²SCAN+rVV10": -4.81, "rev-vdW-DF2": -4.84, "r²SCAN+rVV10 with spin–orbit coupling": -4.81}, "above_the_valence_band_eV": {"HSE06": 2.83, "screened hybrid": 3.18, "r²SCAN+rVV10": 2.14, "rev-vdW-DF2": 2.03, "r²SCAN+rVV10 with spin–orbit coupling": 2.14}, "below_the_conduction_band_eV": {"HSE06": 0.06, "screened hybrid": 0.7, "r²SCAN+rVV10": 0.05, "rev-vdW-DF2": -0.12, "r²SCAN+rVV10 with spin–orbit coupling": 0.05}, "notes_on_the_results": {"caution": ["At the charge 0 the same atoms were 1.9 eV lower as another defect, in HSE06, which isn't counted. In HSE06 the charge -1 is never the lowest (negative U)."]}}, {"transition": "(-1/-2)", "from_the_vacuum_eV": {"HSE06": -4.64, "screened hybrid": -4.6, "r²SCAN+rVV10": -4.62, "rev-vdW-DF2": -4.84, "r²SCAN+rVV10 with spin–orbit coupling": -4.62}, "above_the_valence_band_eV": {"HSE06": 2.79, "screened hybrid": 3.37, "r²SCAN+rVV10": 2.32, "rev-vdW-DF2": 2.04, "r²SCAN+rVV10 with spin–orbit coupling": 2.32}, "below_the_conduction_band_eV": {"HSE06": 0.1, "screened hybrid": 0.52, "r²SCAN+rVV10": -0.13, "rev-vdW-DF2": -0.13, "r²SCAN+rVV10 with spin–orbit coupling": -0.13}, "notes_on_the_results": {"caution": ["In HSE06 the charge -1 is never the lowest (negative U)."]}}, {"transition": "(0/-2)", "caution": "Some of these results are doubtful; see the notes after them.", "from_the_vacuum_eV": {"HSE06": -4.62, "screened hybrid": -4.7, "r²SCAN+rVV10": -4.71, "rev-vdW-DF2": -4.84, "r²SCAN+rVV10 with spin–orbit coupling": -4.71}, "above_the_valence_band_eV": {"HSE06": 2.81, "screened hybrid": 3.27, "r²SCAN+rVV10": 2.23, "rev-vdW-DF2": 2.04, "r²SCAN+rVV10 with spin–orbit coupling": 2.23}, "below_the_conduction_band_eV": {"HSE06": 0.08, "screened hybrid": 0.61, "r²SCAN+rVV10": -0.04, "rev-vdW-DF2": -0.12, "r²SCAN+rVV10 with spin–orbit coupling": -0.04}, "notes_on_the_results": {"caution": ["At the charge 0 the same atoms were 1.9 eV lower as another defect, in HSE06, which isn't counted."]}}], "agreement_of_the_methods": "HSE06, r²SCAN+rVV10 and rev-vdW-DF2 agree on the sign of the formation energy from the elements, and span 0.32 eV, or 21% of the largest. HSE06, screened hybrid, r²SCAN+rVV10 and rev-vdW-DF2 agree on its charge at mid-gap. From the vacuum, the 4 functionals' (0/-1) levels span 0.24 eV, or 8% of HSE06's gap. From the vacuum, the 4 functionals' (-1/-2) levels span 0.24 eV, or 8% of HSE06's gap. From the vacuum, the 4 functionals' (0/-2) levels span 0.22 eV, or 8% of HSE06's gap.", "states": [{"charge": 0, "method": "HSE06", "net_spin_μB": 0, "structure": "One O lies 0.21 Å beyond the sheet's outer plane of atoms, with 1 Cl at 1.61 Å and 1 Zr at 2.15 Å. Of the host's atoms, these have drawn apart: Cl–Zr from 2.75 to 3.23 Å.", "Bader_charges_e": ["O -0.85"], "one_electron_levels_in_the_gap_eV": {"HSE06": [], "r²SCAN+rVV10 with spin–orbit coupling": []}, "nearest_atoms": ["O 0.00 0.00 3.36", "Cl -1.40 -0.80 3.39", "Zr 0.83 0.48 1.44", "Cl 2.78 -0.60 3.13", "Cl 0.87 2.71 3.13", "N 0.75 -1.61 0.96", "N -1.03 1.46 0.96", "Zr -1.04 -2.71 1.31", "Zr -2.87 0.46 1.31", "Cl 0.77 -3.73 3.13", "Cl -2.85 2.53 3.13", "N 2.62 1.52 0.90", "N -2.83 -1.63 0.88", "Zr 2.59 -2.65 1.35", "Zr -1.01 3.57 1.35", "N 0.80 0.46 -0.78"]}, {"charge": -1, "method": "HSE06", "net_spin_μB": 1, "structure": "One O lies 0.35 Å beyond the sheet's outer plane of atoms, leaning from its nearest atom, with 1 Zr at 1.96 Å.", "largest_moments_μB": ["O 0.73", "Cl 0.12", "Cl 0.12"], "Bader_charges_e": ["O -0.77"], "one_electron_levels_in_the_gap_eV": {"HSE06": ["0.08: up, filled, 73% on N, 18% on Cl, 9% on Zr", "0.17: up, filled, 48% on Cl, 25% on O, 21% on N, 5% on Zr", "0.09: down, filled, 70% on N, 17% on Cl, 8% on Zr", "0.15: down, filled, 47% on O, 25% on Cl, 22% on N, 7% on Zr"], "r²SCAN+rVV10 with spin–orbit coupling": ["0.09 (×2): filled", "0.30 (×2): filled"]}, "charge_correction_eV": 0.91, "nearest_atoms": ["O 0.00 0.00 3.52", "Zr 0.50 -0.28 1.64", "Cl -1.70 -1.66 3.24", "Cl 0.60 2.31 3.24", "Cl 2.54 -1.46 3.19", "N -1.31 0.76 0.98", "N 0.47 -2.35 0.99", "N 2.28 0.77 0.98", "Cl -3.14 1.82 3.16", "Zr -3.12 -0.30 1.37", "Zr -1.30 2.86 1.37", "Zr -1.33 -3.41 1.35"], "next_states_found": [{"higher_by_eV": {"HSE06": 0.01}, "net_spin_μB": 1, "structure": "One O lies 0.33 Å beyond the sheet's outer plane of atoms, leaning from its nearest atom, with 1 Zr at 1.95 Å. Of the host's atoms, these have drawn apart: Cl–Zr from 2.75 to 3.21 Å."}]}, {"charge": -2, "method": "HSE06", "net_spin_μB": 0, "structure": "One O lies 0.59 Å beyond the sheet's outer plane of atoms, in line with a site of Zr along the normal, with 1 Zr at 1.75 Å. Of the host's atoms, these have drawn apart: N–Zr from 2.15 to 2.89 Å.", "Bader_charges_e": ["O -1.05"], "one_electron_levels_in_the_gap_eV": {"HSE06": ["0.29: filled, 70% on N, 16% on Cl, 11% on Zr", "0.52 (×2): filled, 48% on O, 28% on Cl, 14% on N, 10% on Zr"], "r²SCAN+rVV10 with spin–orbit coupling": ["0.29 (×2): filled", "0.68 (×4): filled"]}, "charge_correction_eV": 3.64, "nearest_atoms": ["O 0.00 0.00 3.78", "Zr 0.00 0.00 2.03", "Cl 0.00 2.64 3.24", "Cl -2.28 -1.32 3.24", "Cl 2.28 -1.32 3.24", "N -1.82 1.05 1.04", "N 0.00 -2.11 1.04", "N 1.83 1.05 1.04"]}], "lowest_neutral_shapes_of_the_search": [{"method": "r²SCAN+rVV10, roughly, in the small cell", "above_the_lowest_eV": 0.0, "net_spin_μB": 0, "structure": "One O lies 0.23 Å beyond the sheet's outer plane of atoms, with 1 Cl at 1.63 Å and 1 Zr at 2.15 Å. Of the host's atoms, these have drawn apart: Cl–Zr from 2.75 to 3.23 Å."}, {"method": "r²SCAN+rVV10, roughly, in the small cell", "above_the_lowest_eV": 1.33, "net_spin_μB": 0, "structure": "One O lies 1.59 Å beyond the sheet's outer plane of atoms, in line with a site of Cl along the normal, with 1 Cl at 1.57 Å."}], "the_same_neutral_atoms_as_another_defect": {"lower_by_eV": {"HSE06": 1.89, "r²SCAN+rVV10": 2.0}, "method": "HSE06", "net_spin_μB": 0, "structure": "One N lies 0.42 Å from the sheet's middle plane, with 1 N at 1.41 Å and 4 Zr at 2.09, 2.12, 2.17 and 2.86 Å. One O lies 0.09 Å outwards and 0.18 Å sideways from a site of N, with 4 Zr at 2.05, 2.14, 2.27 and 2.37 Å. From it, that site's other neighbours are 3 N at 2.61, 2.80 and 2.82 Å and 1 Cl at 2.95 Å."}, "run_times": ["r²SCAN+rVV10 single point in our DFT code (72 atoms): 18 s on 4 vCPUs (AMD EPYC).", "r²SCAN+rVV10 rough relaxations of the search, up to eight in turn, in our DFT code, 16 runs (73 atoms): 83 to 1,601 s each on 4 vCPUs (AMD EPYC, Intel Xeon).", "relaxations with a learned potential, and not DFT (73 atoms): 12 s on one shared H100.", "relaxations with the learned potential PET-MAD, and not DFT (73 atoms): 177 s on 16 vCPUs (Intel Xeon).", "r²SCAN+rVV10 single point in our DFT code, 5 runs (162 to 163 atoms): 46 to 124 s each on 16 vCPUs (AMD EPYC).", "r²SCAN+rVV10 relaxation in our DFT code, 7 runs (163 atoms): 84 to 1,092 s each on 16 vCPUs (AMD EPYC, AMD EPYC 9755, Intel Xeon, Intel Xeon 6975P-C).", "HSE06 single point in our DFT code (162 atoms): 19 s on one H200.", "HSE06 relaxation in our DFT code, 4 runs (163 atoms): 262 to 711 s each on 16 vCPUs (AMD EPYC, AMD EPYC 9755).", "r²SCAN+rVV10 search for a lower electronic state in our DFT code, 4 runs (163 atoms): 192 to 455 s each on 16 vCPUs (AMD EPYC, Intel Xeon).", "HSE06 search for a lower electronic state in our DFT code, in which at least one calculation stopped for want of memory (163 atoms): 1,396 s on 16 vCPUs (AMD EPYC).", "HSE06 search for a lower electronic state in our DFT code (163 atoms): 2,926 s on 60 vCPUs (Intel Xeon).", "HSE06 relaxation in our DFT code, 5 runs (163 atoms): 18 to 29 s each on one H100.", "HSE06 search for a lower electronic state in our DFT code, 4 runs (163 atoms): 42 to 76 s each on one H100.", "screened hybrid single point in our DFT code (162 atoms): 34 s on one H200.", "screened hybrid single point with a search for a lower electronic state in our DFT code, 3 runs (163 atoms): 53 to 114 s each on one H100.", "rev-vdW-DF2 single point in our DFT code (162 atoms): 36 s on 16 vCPUs (AMD EPYC).", "rev-vdW-DF2 relaxation with a search for a lower electronic state in our DFT code, 3 runs (163 atoms): 80 to 657 s each on 16 vCPUs (AMD EPYC, Intel Xeon).", "r²SCAN+rVV10 spin–orbit single point in our DFT code (162 atoms): 17 s on one H200.", "r²SCAN+rVV10 spin–orbit single point with a search for a lower electronic state in our DFT code, 3 runs (163 atoms): 24 to 38 s each on one H100."]}